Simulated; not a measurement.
{"formula": "NiSnO3", "space_group": "R-3", "property": "relaxed structure and formation energy", "method": {"name": "r²SCAN+U (U = 2.4 eV on Ni)", "program": "dft", "known_error": "On oxides and halides with a U in our tests, it missed measured formation enthalpies by 0.03 eV per atom and volumes by 1% on average. Its competing phases and elements may have used one too. Put on one zero, their energies agreed within 0.13 meV per atom in nine of ten, but about one magnetic run in fifty ended in another state."}, "notes": ["A learned potential took the relaxation's first steps, and DFT finished it. No distortion of lower symmetry was looked for, except any that an order of spins or orbitals brings, so the crystal may be unstable against one.", "The values with spin–orbit coupling rest on a further run, with no atom moved and the spins started along c. All the others leave it out.", "The hull is built from a list of measured and predicted phases of these elements, in the same method. Most of those were relaxed by a learned potential and then loosely by DFT, which in a few left the potential's cell as it was.", "The energies of the metals with a U, and of O₂, F₂ and Cl₂, each have a shift that is fitted to measured formation enthalpies.", "The formation energy is relative to Ni's fitted energy, grey Sn and O₂'s fitted energy.", "The relaxed crystal is itself among the listed phases, one from the Materials Project.", "Its gap is called direct or indirect in the zone of the magnetic cell, which is twice as large as the crystal's primitive cell and folds its bands.", "In our tests on oxides of divalent Mn or Ni, the gap in r²SCAN with a U was mostly too narrow, by up to 1.8 eV.", "r²SCAN+U can choose the wrong magnetic order, or give one to a crystal that really has none."], "values": {"formation_energy_eV_per_atom": -1.622, "energy_above_hull_meV_per_atom": 52, "band_gap_eV": 2.43, "gap_is_direct": false, "least_direct_gap_eV": 2.46, "density_g_per_cm3": 6.71, "volume_Å3_per_atom": 11.16, "magnetic_order": "antiferromagnetic", "kind_of_order_is_decided_in_this_method": true, "net_moment_μB_per_formula_unit": 0.0, "formation_energy_with_spin_orbit_eV_per_atom": -1.617, "band_gap_with_spin_orbit_eV": 2.43, "dimensions_of_bonding": 3, "is_polar": false, "nearest_neighbours_Å": {"Sn–O": 2.03, "Ni–O": 2.06}, "neighbours": {"Ni": "6 O (3 at 2.06 and 3 at 2.15 Å) [NiO₆ octahedron, angles 79 to 102°]", "Sn": "6 O (3 at 2.03 and 3 at 2.13 Å) [SnO₆ octahedron, angles 80 to 103°]", "O": "2 Sn at 2.03 and 2.13 Å and 2 Ni at 2.06 and 2.15 Å"}, "shortest_distances_of_other_pairs_Å": {"Ni–Sn": 2.89, "Ni–Ni": 3.08, "Sn–Sn": 3.09}, "lowest_mixture_of_other_formulas": [{"formula": "SnO2", "space_group": "P4_2/mnm", "share_of_atoms": 0.6, "formation_energy_eV_per_atom": -1.968, "structure_is_from": "the Materials Project"}, {"formula": "NiO", "space_group": "Fm-3m", "share_of_atoms": 0.4, "formation_energy_eV_per_atom": -1.234, "structure_is_from": "the Materials Project"}], "energy_above_that_mixture_meV_per_atom": 52}, "structure": {"cell": {"a": 5.257, "c": 13.988}, "sites": [["Ni", "6c", 0, 0, 0.147], ["Sn", "6c", 0, 0, 0.3536], ["O", "18f", 0.0026, 0.3015, 0.251]], "relaxed_in": "r²SCAN+U (U = 2.4 eV on Ni)", "before_relaxation": {"source": "a calculated one from the Materials Project", "space_group": "R-3", "cell": {"a": 5.317, "c": 14.157}, "sites": [["Ni", "6c", 0, 0, 0.1465], ["Sn", "6c", 0, 0, 0.3538], ["O", "18f", 0.0022, 0.3011, 0.2506]]}}, "notes_on_the_results": {"notes": ["Through its 6 O, Ni shares a face with 1 Sn, edges with 3 Ni, and corners with 9 Sn. Through its 6 O, Sn shares a face with 1 Ni, edges with 3 Sn, and corners with 9 Ni.", "Another structure of this formula, one built by analogy with a form of PbNiO₃, in space group R3c, lies 30 meV per atom below the crystal. That structure has a formation energy of −1.652 eV per atom and 11.0 Å³ per atom, and is listed with 10 atoms in its primitive cell. On its own mesh of k-points, that structure's gap is 2.1 eV in r²SCAN+U (a full calculation may find another magnetic order, and a gap that differs by about 1 eV).", "Occupations of the d shells' natural orbitals, out of 1 for each spin, with U = 2.4 eV on Ni: Ni, majority 1.00 × 5 and minority 1.00 × 3, 0.13 × 2."]}, "run_times": {"relaxation_and_ground_state": ["r²SCAN+U single point, 11 runs: from 5 s (10 atoms, 4×4×4 k-mesh, spin-polarised, light settings) to 29 s (20 atoms, 32 k-points, spin-polarised, light settings) on 4 vCPUs, summing to 2.0 min.", "r²SCAN+U single point, 2 runs (spin-polarised): 6 s (10 atoms, 392 k-points) and 9 s (20 atoms, 196 k-points) on 16 vCPUs (AMD EPYC).", "r²SCAN+U relaxation (10 atoms, 98 k-points, spin-polarised, 5 steps): 5 s on 16 vCPUs (AMD EPYC).", "r²SCAN+U single point with band energies (20 atoms, 196 k-points, bands at 47 k-points, spin-polarised): 18 s on 16 vCPUs (AMD EPYC).", "r²SCAN+U single point with band energies, 3 runs (20 atoms, spin-polarised): from 21 s (32 k-points, bands at 10 k-points) to 48 s (196 k-points, bands at 15 k-points) on 4 vCPUs (Intel Xeon), summing to 97 s.", "r²SCAN+U+SOC single point with band energies (20 atoms, 32 k-points, bands at 10 k-points): 5.6 min on 4 vCPUs (Intel Xeon Platinum 8259CL).", "Together these used 47 vCPU-minutes."]}}